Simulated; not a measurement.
{"formula": "SrYAl3O7", "space_group": "Cmm2", "property": "spin–orbit splittings at the band edges", "method": {"name": "r²SCAN with spin–orbit coupling", "program": "dft", "known_error": "In our tests on 11 semiconductors with no atom heavier than tellurium, r²SCAN's split-off energies were typically 5% under the measured ones (in Carrier and Wei, arXiv:cond-mat/0403409), while its gaps are usually too narrow, and its spin splittings have had only one test against measurement (Sakano et al., arXiv:1205.3005)."}, "notes": ["The bands, and so the gap, were made self-consistent with spin–orbit coupling, with no atom moved.", "Coordinates of k are in the reciprocal axes of the conventional cell.", "The remaining notes are on the crystal's structure and ground state.", "The gap in r²SCAN is typically 20 to 30% too narrow, by our tests."], "values": {"r²SCAN_gap_without_the_coupling_eV": 4.96, "r²SCAN_gap_with_the_coupling_eV": 4.96, "valence_top_at": "near k = (0.33, 0, 0.5)", "conduction_bottom_at": "Γ", "valence_spin_splitting_meV": 2, "conduction_spin_splitting_meV": 0, "conduction_spin_splitting_coefficient_α_eV_Å": "under 0.05"}, "structure": {"cell": {"a": 10.906, "b": 11.109, "c": 5.118}, "sites": [["Sr", "4e", 0, 0.1611, 0], ["Y", "4d", 0.3405, 0, 0.0268], ["Al", "4c", 0.25, 0.25, 0.4998], ["Al", "4d", 0.1498, 0, 0.47], ["Al", "4e", 0, 0.3601, 0.5496], ["O", "2a", 0, 0, 0.3583], ["O", "2b", 0, 0.5, 0.7127], ["O", "4d", 0.1628, 0, 0.8054], ["O", "4e", 0, 0.3746, 0.2106], ["O", "8f", 0.1257, 0.2897, 0.6952], ["O", "8f", 0.2203, 0.122, 0.3034]], "relaxed_in": "r²SCAN", "starting_structure": "a calculated one from the Materials Project"}, "ground_state": {"method": "r²SCAN", "program": "dft", "energy_above_hull_meV_per_atom": 18, "magnetic_order": "none"}, "notes_on_the_results": {"notes": ["Without the coupling, neither edge is a threefold level that lies clear of the other bands, so no split-off energy is given.", "Spins at the valence edge: the band's two branches lie 2.4 meV apart. The edge lies 0.192 Å⁻¹ from the zone-boundary point k = (0, 0, 0.5), where time reversal makes them meet, and 3.3 meV higher than the band there. That is more than the splitting, so the edge has been moved by something else, and no linear coefficient describes it.", "Spins at the conduction edge: the band's two branches lie within 1 meV of each other. Near Γ they have no splitting that is linear in k, or one with a coefficient under 0.05 eV Å."]}, "run_times": {"this_property": ["r²SCAN+SOC single point with band energies (24 atoms, 32 k-points, with a search for the band edges over many further k-points): 82 s on 16 vCPUs (AMD EPYC)."]}}